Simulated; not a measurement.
{"step": "N2* → 2 N*", "covered_by": "Si*, 18 in the cell, or 15.4 a nm²", "face": "CoSi(100)", "about": "Part of a network of reactions for the thermal atomic layer deposition of CoSi on itself. The slab was cut from the crystal at rev-vdW-DF2's lattice (a = 4.419 Å), and is 7.5 Å thick, with its lowest 50% of atoms held and Co and Si outermost. In rev-vdW-DF2 it had the lowest surface energy, by only 1 to 3%, of 29 endings of 6 low-index faces that aren't polar, each in its smallest cell, at chemical potentials midway between those of the film's equilibria with its two neighbouring solids. In rev-vdW-DF2's tests of this slab with Cl, CO and an adatom, a finer k-mesh than the energies' moved an energy of adsorption by up to 0.008 eV (0.5%), a wider cell (where the site was the same) by 0.005 eV (0.3%), and more held layers by 0.01 eV (0.7%), where the percentages are of those energies' mean size. The clean slab has no moment in rev-vdW-DF2, but r²SCAN+rVV10 has a magnetic state that is 20 meV an atom lower, which isn't used.", "method": "Plane-wave PAW DFT in our DFT code. rev-vdW-DF2 made the structures and vibrations, from starts that learned potentials proposed, and r²SCAN+rVV10, optB88-vdW and RPBE are single points on those structures. optB88-vdW is close kin to rev-vdW-DF2, so their agreement shows little. RPBE has no dispersion, so it binds large fragments too weakly, to the slab and to each other. A star marks what is adsorbed. Energies are electronic, with no zero-point energy unless they say so. PET-MAD ran with D3 dispersion. The slab is Co48Si48, with its lowest 48 atoms held, in a cell of 1.17 nm² by 25 Å, with a dipole correction. Its k-mesh is 2×2 shifted for structures and 3×3 for energies, which are extrapolated from a Gaussian smearing of 0.2 eV. Each energy had a search for lower electronic states. rev-vdW-DF2's also tested for a magnet, and the other methods have spin only where it found one. In a bond or a structure the slab's atoms are marked (s) and the layer's (l), and z is from the slab's highest atom under the layer alone. Atoms count as bonded within 1.22 times the sum of their covalent radii plus 0.1 Å, and hollows of different stacking aren't told apart. Wavenumbers are with the slab held still, so by the reduced mass the stretch of a bond to one of its atoms is too low, by up to about half where that atom is much the lighter. The layer is held still too, so the stretch of a heavy atom's bond to one of its light atoms can be several times too low. The layer serves as the surface. Its atoms stay near their places in the lowest arrangement found in which all touch the slab, and none of the slab's moves by over about 1.8 Å. Each energy is taken against that layer alone. Whatever the equation names is added to the whole layer. Whether such a layer would form, or last at a process's temperature, isn't tested here. Each reactant and product is at its lowest found, in a cell of its own with the whole layer.", "the_layer_alone_in_rev-vdW-DF2": {"copies_by_their_bonds": {"Si to 1 Co and 1 Si": 10, "Si to 1 Co and 2 Si": 2, "Si to 2 Co and 2 Si": 2, "Si to 2 Co and 3 Si": 2, "Si to 2 Co and 1 Si": 1, "Si to 1 Co": 1}, "contacts_of_bonding_length_between_copies": {"Si–Si": 27}}, "search": "The learned potential PET-MAD began 18 scans and 40 guesses with the bonds half made, and refined the lowest. DFT tried 3 of its lowest paths, and a lower one may exist. Moves between sites are taken to be faster than the step.", "known_errors": ["Against 15 barriers of small molecules on Ru, Rh, Ir and NiAl, derived from measurements (three are those of functionals that match molecular beams, one of them RPBE), the mean absolute error was 0.41 eV (46% of the mean size) in rev-vdW-DF2, 0.50 (55%) in r²SCAN+rVV10, 0.35 (39%) in optB88-vdW and 0.16 (18%) in RPBE. On average rev-vdW-DF2 put the 7 from the gas 0.56 eV (77%) too low, the 5 splittings on the surface 0.29 eV (31%) too low and the 3 recombinations 0.28 eV (22%) too high. In rev-vdW-DF2, 29 differences between them of over 0.2 eV (0.87 on average) were 58% off, and 86% had the right sign. So rev-vdW-DF2 missed our pass mark (0.2 eV and 25%, with differences under 50% off and 85% right in sign). RPBE met it. Trends between faces are barely tested. No measured case had a halogen, a precursor or a large ligand, or was on Mo or a silicide.", "That check is of clean faces. Among spectators only two values were checked, water's binding among O on Ru and CO's barrier to burning among O on Rh (with 0.44 of a layer, against the measured 0.5), and the mean absolute error was 0.18 eV (20% of the mean size) in rev-vdW-DF2, 0.33 (37%) in r²SCAN+rVV10, 0.18 (21%) in optB88-vdW and 0.27 (30%) in RPBE. These are too few for a pass.", "A lower arrangement may exist. A fragment that is no step's reactant has seldom had such a start.", "Of 161 random states and tops on covered faces, a search twice as long from another seed found one lower by over 0.1 eV for 29 (18%), by 1.12 eV at most, and only a higher one for 25. It found one for 1 of the 2 that had none.", "In 14 random cases with no spin in the narrower cells, VASP's r²SCAN+rVV10 gave the saddles' heights over their two ends within 0.008 eV of this program's on average (1.0% of their mean size), and 0.04 eV at worst."], "outcome": "The top is a saddle that was converged on DFT's forces, with a negative curvature along its mode. DFT relaxations from its two sides gave the structures before and after it. Those could stop at 0.05 eV/Å, so either may be a shelf and no true minimum.", "top_above_the_reactants_eV": {"covered": {"rev-vdW-DF2": 0.76, "r²SCAN+rVV10": 0.75, "optB88-vdW": 0.77, "RPBE": 1.55, "range": "0.80 eV, 84% of their mean size (0.02 eV without RPBE)"}, "clean": {"rev-vdW-DF2": 2.61, "r²SCAN+rVV10": 2.65, "optB88-vdW": 2.6, "RPBE": 3.02}}, "top_above_the_free_molecule_eV": {"covered": {"rev-vdW-DF2": 0.63, "r²SCAN+rVV10": 0.61, "optB88-vdW": 0.6, "RPBE": 1.62, "range": "1.02 eV, 118% of their mean size (0.03 eV without RPBE)", "signs": "agree"}, "clean": {"rev-vdW-DF2": 1.6, "r²SCAN+rVV10": 1.54, "optB88-vdW": 1.62, "RPBE": 2.42}}, "top_above_the_products_eV": {"covered": {"rev-vdW-DF2": 3.34, "r²SCAN+rVV10": 3.86, "optB88-vdW": 3.47, "RPBE": 3.35, "range": "0.52 eV, 15% of their mean size (0.52 eV without RPBE)"}, "clean": {"rev-vdW-DF2": 1.71, "r²SCAN+rVV10": 1.98, "optB88-vdW": 1.79, "RPBE": 1.67}}, "reaction_energy_eV": {"covered": {"rev-vdW-DF2": -2.59, "r²SCAN+rVV10": -3.11, "optB88-vdW": -2.7, "RPBE": -1.79, "range": "1.32 eV, 52% of their mean size (0.52 eV without RPBE)", "signs": "agree"}, "clean": {"rev-vdW-DF2": 0.89, "r²SCAN+rVV10": 0.66, "optB88-vdW": 0.81, "RPBE": 1.34}}, "rise_of_the_top_from_the_clean_face_eV": {"rev-vdW-DF2": -0.98, "r²SCAN+rVV10": -0.92, "optB88-vdW": -1.02, "RPBE": -0.8, "range": "0.22 eV, 24% of their mean size (0.10 eV without RPBE)", "signs": "agree"}, "rates": {"about": "By transition-state theory, at kT/h over the highest in free energy of the top and the two sides, with no tunnelling, diffusion or count of equivalent paths. Where two fragments meet, a constant is per site, and is to be multiplied by both coverages. The adsorbate's atoms vibrate harmonically on a rigid slab, with imaginary modes and those under 50 cm⁻¹ raised to that, which understates the entropy of what is loosely bound. They leave out the layer's own vibrations and the entropy of its arrangements.", "°C": [200, 300, 400], "forward": {"rev-vdW-DF2_zero_point_change_to_the_top_eV": 0.01, "rev-vdW-DF2_prefactor_over_the_top_at_300_°C_per_s": "2.0e+09", "log10_rate_constant_per_s": {"rev-vdW-DF2": [1.3, 2.6, 3.5], "r²SCAN+rVV10": [1.3, 2.6, 3.5], "optB88-vdW": [1.2, 2.5, 3.4], "RPBE": [-7.2, -4.4, -2.5], "range": [8.5, 7.0, 6.0], "range_without_RPBE": [0.1, 0.1, 0.1]}}, "backward": {"rev-vdW-DF2_zero_point_change_to_the_top_eV": -0.04, "rev-vdW-DF2_prefactor_over_the_top_at_300_°C_per_s": "9.9e+12", "log10_rate_constant_per_s": {"rev-vdW-DF2": [-22.3, -16.1, -11.7], "r²SCAN+rVV10": [-27.8, -20.6, -15.6], "optB88-vdW": [-23.6, -17.2, -12.7], "RPBE": [-22.3, -16.1, -11.8], "range": [5.5, 4.5, 3.9], "range_without_RPBE": [5.5, 4.5, 3.9]}}, "from_the_gas": {"about": "Of an ideal gas that is trapped at every collision, and then either leaves or takes this step, on 15 sites a nm².", "collisions_per_site_and_s_at_10_Pa": [15000.0, 14000.0, 13000.0], "log10_chance_per_collision": {"rev-vdW-DF2": [-10.8, -9.5, -8.7], "r²SCAN+rVV10": [-10.6, -9.4, -8.6], "optB88-vdW": [-10.4, -9.3, -8.4], "RPBE": [-21.3, -18.3, -16.1], "range": [10.9, 9.0, 7.7], "range_without_RPBE": [0.4, 0.2, 0.3]}}}, "in_rev-vdW-DF2": {"apart": {"N2*": "no bond to the slab", "N*": "N to 3 Si"}, "along_the_path": {"before": {"eV_against_the_top_on_the_structures_mesh": -0.48, "parting_N1–N2_Å": 1.47, "bonded": "N to 2 Si; N to 3 Si"}, "top": {"eV_against_the_top_on_the_structures_mesh": 0.0, "parting_N1–N2_Å": 1.94, "bonded": "N to 2 Si; N to 3 Si"}, "after": {"eV_against_the_top_on_the_structures_mesh": -1.2, "parting_N1–N2_Å": 2.76, "bonded": "N to 2 Si; N to 1 Co and 3 Si"}}, "at_the_top": {"bonds_to_the_slab_Å": {"N1–Si(l)": [1.74, 1.75], "N2–Si(l)": [1.8, 1.9], "N2–Si(s)": [1.84]}, "bader_charge_e": -3.45, "bader_charges_e": {"N1": -1.66, "N2": -1.78}, "work_function_eV": {"the_layer_alone": 4.58, "with_it": 4.63}, "wavenumbers_cm-1": "479i 325 470 516 692 706", "structure_Å": "N1 0.00 0.00 2.38; N2 0.17 1.76 1.59; Si(l) 1.55 -0.67 1.91; Si(l) -1.19 -0.59 1.26; Si(s) 0.13 1.39 -0.22; Si(l) -1.25 2.79 2.00; Si(l) 1.98 2.24 1.31"}}, "notes": ["N2* is bound differently on the clean face (N to 1 Co), so the two faces' values are of unlike states."], "doubts": ["Some of these results are doubtful; see the notes after them."], "notes_on_the_results": {"doubts": ["N* moves distant atoms of the slab or the layer by up to 0.65 Å, so its energy may include a change of the face itself.", "N* on the clean face has a moment, but r²SCAN+rVV10 would make the whole slab a magnet. So that method ran without spin, and its energy includes rev-vdW-DF2's change with spin, of -0.01 eV.", "The top moves an atom of the slab or the layer by 0.76 Å, so it doesn't simply lie on the face as that was cut."]}, "run_times": ["a search for a fragment's layers with the learned potential PET-MAD (120 atoms): 4,148 s on 16 vCPUs (AMD EPYC).", "anneals by molecular dynamics, and relaxations with a learned potential, and not DFT (114 atoms): 152 s on one shared H100.", "relaxations with a learned potential, and not DFT (114 atoms): 2 s on one shared H100.", "rev-vdW-DF2 relaxation of a slab in our DFT code, 5 runs (114 atoms): 94 to 194 s each on 16 vCPUs (AMD EPYC).", "rev-vdW-DF2 single point on a slab in our DFT code, with a search for lower electronic states, 4 runs (114 to 116 atoms): 40 to 974 s each on 16 vCPUs (AMD EPYC, Intel Xeon).", "a search for a fragment's poses with the learned potential PET-MAD (116 atoms): 430 s on 16 vCPUs (Intel Xeon).", "a search for a step's saddles with the learned potential PET-MAD (116 atoms): 2,349 s on 16 vCPUs (AMD EPYC).", "rev-vdW-DF2 search for a saddle and its ends in our DFT code, with the learned potential PET-MAD choosing the steps (116 atoms): 997 s on 16 vCPUs (AMD EPYC).", "r²SCAN+rVV10 single point on a slab in our DFT code, with a search for lower electronic states, 2 runs (114 to 116 atoms): 142 to 251 s each on 16 vCPUs (AMD EPYC, Intel Xeon).", "optB88-vdW single point on a slab in our DFT code, with a search for lower electronic states, 2 runs (114 to 116 atoms): 45 to 145 s each on 16 vCPUs (AMD EPYC, Intel Xeon).", "RPBE single point on a slab in our DFT code, with a search for lower electronic states, 2 runs (114 to 116 atoms): 44 to 122 s each on 16 vCPUs (AMD EPYC, Intel Xeon).", "rev-vdW-DF2 force constants of an adsorbate by finite differences in our DFT code (116 atoms): 194 s on 16 vCPUs (AMD EPYC)."]}